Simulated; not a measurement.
{"guest": "Hf", "face": "Ru(10-10)", "about": "Hf in place of Ru, from the face inwards. That bears on whether it gathers at the face of a growing film of Ru, or is buried in it.", "method": "Plane-wave PAW DFT in VASP 6.6.1, with its usual datasets at 450 eV. rev-vdW-DF2 made the structures, from the proposals of the learned potential PET-MAD. RPBE, BEEF-vdW and r²SCAN+rVV10 are single points on those, with all lengths scaled to each one's own lattice. The face is an ideal one, in a small cell with no other defect, and energies are electronic unless they say otherwise. The slab is Ru60, 10.0 Å thick with its lowest 18 atoms held, in a cell of 0.69 nm² by 23.7 Å. Its k-mesh is 3×3 for structures and 4×4 shifted for energies, which are extrapolated from a Gaussian smearing of 0.2 eV, and have a dipole correction. The slab's runs have no spin, and each state was tested for a magnet from one start in rev-vdW-DF2. Against rev-vdW-DF2's, lengths are +0.9% in RPBE, +0.8% in BEEF-vdW, -0.3% in r²SCAN+rVV10. The guest is counted from solid Hf, and the atom that it replaces from solid Ru.", "search": "One Ru atom was replaced in each of 4 of its planes. At each site, PET-MAD relaxed 32 starts up to 1.5 Å off the site, and DFT the lowest one or two that stayed within 2.4 Å of it and left the other atoms on theirs. Any structure in which whole planes of the film had slid was set aside, even if lower, since these values are for the unfaulted film. The guest may be lower between the atoms, on top of the face, or where a neighbour has filled the site, none of which is sought here, and nor is any barrier.", "known_errors": ["Our check against measurements, mostly quoted ones, had only lone atoms in pure metals, with no halogen and only two on a lattice site. It added the interstitials' zero-point energies. For the deepest H's energy against the enthalpy of solution in the bulk, in 14 cases (H), rev-vdW-DF2 was off by a mean 0.11 eV (24% of their mean size), and by 21% in the changes between them, which met our mark. The first figure is 42% in RPBE, 52% in BEEF-vdW and 23% in r²SCAN+rVV10. For the face's state against the deepest, beside the enthalpy of segregation, in 15 cases (C, S, Si and H), rev-vdW-DF2 was off by a mean 0.29 eV (23% of their mean size), and by 56% in the changes between them, which missed our mark. The first figure is 25% in RPBE, 25% in BEEF-vdW and 30% in r²SCAN+rVV10. Those on a lattice site were off by 0.70 eV (50%) and 0.75 eV (79%), against measurements that we had marked beforehand as weak.", "In random samples, the differences between a case's states and tops moved by a mean 0.01 eV (1% of their mean size) and at most 0.10 eV, in 174 cases, with two more k-points each way in rev-vdW-DF2. Lone atoms' formation energies then moved by a mean 0.01 eV (1% of their mean size) and at most 0.14 eV, in 171 cases. The Bader charges' grid wasn't tested.", "Our DFT code, a second code with its own datasets, differed on the energies between states and tops by a mean 0.02 eV (1% of their mean size) and at most 0.14 eV, in 122 cases, and in r²SCAN+rVV10 by a mean 0.02 eV (1% of their mean size) and at most 0.15 eV, in 122 cases. It didn't repeat the formation energies.", "On lattice sites, a larger slab moved those differences in rev-vdW-DF2 by a mean 0.11 eV (13% of their mean size) and at most 0.53 eV, in 18 cases, and the formation energies by a mean 0.09 eV (5% of their mean size) and at most 0.59 eV, in 20 cases.", "Between the atoms, a larger slab moved those differences in rev-vdW-DF2 by a mean 0.08 eV (4% of their mean size) and at most 0.37 eV, in 9 cases, and the formation energies by a mean 0.05 eV (4% of their mean size) and at most 0.20 eV, in 9 cases.", "With three times the starts, on the same potential, 1 of 119 states and 1 of 15 tops were new or over 0.05 eV lower."], "sites": [{"site_under_the_outermost_atoms_Å": 0.0, "the_guest_lies": "in the site", "formation_energy_eV": {"rev-vdW-DF2": -1.8, "RPBE": -1.61, "BEEF-vdW": -1.62, "r²SCAN+rVV10": -1.9, "range": "0.29 eV, 17% of their mean size", "signs": "agree"}, "energy_over_that_at_4.6_Å_eV": {"rev-vdW-DF2": -1.08, "RPBE": -0.94, "BEEF-vdW": -0.86, "r²SCAN+rVV10": -1.11, "range": "0.25 eV, 25% of their mean size", "signs": "agree"}, "in_rev-vdW-DF2": {"move_off_the_site_Å": 0.29, "height_over_the_clean_face's_outermost_atoms_Å": 0.29, "nearest_neighbours_Å": {"Ru": [2.72, 2.72, 2.72, 2.72, 2.81, 2.81, 2.87, 2.87]}, "bader_charge_e": 1.29, "largest_move_of_a_film_atom_Å": 0.09, "it_and_its_neighbours_Å": "Hf 0.00 0.00 0.29; Ru 1.35 2.14 -0.69; Ru 1.35 -2.14 -0.69; Ru -1.35 2.14 -0.69; Ru -1.35 -2.14 -0.69; Ru -2.80 0.00 0.01; Ru 2.80 0.00 0.01; Ru 1.33 0.00 -2.24; Ru -1.33 0.00 -2.25"}}, {"site_under_the_outermost_atoms_Å": 0.7, "the_guest_lies": "in the site", "formation_energy_eV": {"rev-vdW-DF2": -1.59, "RPBE": -1.46, "BEEF-vdW": -1.52, "r²SCAN+rVV10": -1.69, "range": "0.23 eV, 15% of their mean size", "signs": "agree"}, "energy_over_that_at_4.6_Å_eV": {"rev-vdW-DF2": -0.87, "RPBE": -0.8, "BEEF-vdW": -0.76, "r²SCAN+rVV10": -0.9, "range": "0.14 eV, 17% of their mean size", "signs": "agree"}, "in_rev-vdW-DF2": {"move_off_the_site_Å": 0.2, "height_over_the_clean_face's_outermost_atoms_Å": -0.49, "nearest_neighbours_Å": {"Ru": [2.7, 2.71, 2.71, 2.71, 2.74, 2.74, 2.75, 2.75, 2.88, 2.88]}, "bader_charge_e": 1.36, "largest_move_of_a_film_atom_Å": 0.13, "it_and_its_neighbours_Å": "Hf 0.00 0.00 -0.49; Ru -1.42 2.24 0.05; Ru -1.42 -2.24 0.05; Ru 1.42 -2.24 0.05; Ru 1.42 2.24 0.05; Ru 2.74 0.00 -0.66; Ru -2.74 0.00 -0.66; Ru 0.00 2.14 -2.22; Ru 0.00 -2.14 -2.22; Ru -1.37 0.00 -3.02; Ru 1.37 0.00 -3.02"}}, {"site_under_the_outermost_atoms_Å": 3.0, "the_guest_lies": "in the site", "formation_energy_eV": {"rev-vdW-DF2": -0.94, "RPBE": -0.88, "BEEF-vdW": -0.99, "r²SCAN+rVV10": -1.05, "range": "0.17 eV, 18% of their mean size", "signs": "agree"}, "energy_over_that_at_4.6_Å_eV": {"rev-vdW-DF2": -0.22, "RPBE": -0.22, "BEEF-vdW": -0.23, "r²SCAN+rVV10": -0.26, "range": "0.04 eV, 17% of their mean size", "signs": "agree"}, "in_rev-vdW-DF2": {"move_off_the_site_Å": 0.03, "height_over_the_clean_face's_outermost_atoms_Å": -2.97, "nearest_neighbours_Å": {"Ru": [2.69, 2.69, 2.69, 2.69, 2.73, 2.73, 2.74, 2.74, 2.75, 2.75, 2.78, 2.78]}, "bader_charge_e": 1.42, "largest_move_of_a_film_atom_Å": 0.09, "it_and_its_neighbours_Å": "Hf 0.00 0.00 -2.97; Ru 1.37 -2.18 -2.19; Ru 1.37 2.18 -2.19; Ru -1.37 -2.18 -2.19; Ru -1.37 2.18 -2.19; Ru 0.00 2.18 -4.61; Ru 0.00 -2.18 -4.61; Ru 1.36 0.00 -0.60; Ru -1.36 0.00 -0.60; Ru -2.75 0.00 -2.99; Ru 2.75 0.00 -2.99; Ru -1.38 0.00 -5.39; Ru 1.38 0.00 -5.39"}}, {"site_under_the_outermost_atoms_Å": 4.6, "the_guest_lies": "in the site", "formation_energy_eV": {"rev-vdW-DF2": -0.72, "RPBE": -0.67, "BEEF-vdW": -0.76, "r²SCAN+rVV10": -0.78, "range": "0.11 eV, 15% of their mean size", "signs": "agree"}, "in_rev-vdW-DF2": {"move_off_the_site_Å": 0.03, "height_over_the_clean_face's_outermost_atoms_Å": -4.56, "nearest_neighbours_Å": {"Ru": [2.71, 2.71, 2.71, 2.71, 2.72, 2.72, 2.74, 2.74, 2.78, 2.78, 2.78, 2.78]}, "bader_charge_e": 1.41, "largest_move_of_a_film_atom_Å": 0.09, "it_and_its_neighbours_Å": "Hf 0.00 0.00 -4.56; Ru 1.37 -2.19 -5.37; Ru 1.37 2.19 -5.37; Ru -1.37 -2.19 -5.37; Ru -1.38 2.19 -5.37; Ru 0.00 2.18 -2.93; Ru 0.00 -2.18 -2.93; Ru 2.74 0.00 -4.57; Ru -2.74 0.00 -4.57; Ru 1.37 0.00 -2.15; Ru -1.37 0.00 -2.15; Ru -1.36 0.00 -6.98; Ru 1.36 0.00 -6.98"}}], "run_times": ["a search with the learned potential PET-MAD, 5 runs (60 atoms): 45 to 79 s each on 16 vCPUs (AMD EPYC, Intel Xeon).", "rev-vdW-DF2 single point on a slab in our DFT code, 5 runs (60 atoms): 40 to 222 s each on 16 vCPUs (AMD EPYC, Intel Xeon).", "r²SCAN+rVV10 single point on a slab in our DFT code, 5 runs (60 atoms): 142 to 596 s each on 16 vCPUs (AMD EPYC, Intel Xeon)."]}